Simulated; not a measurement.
{"formula": "CuScSb2S5", "space_group": "Cmc2_1", "property": "one free layer's structure and bands, and the energy to peel it off the crystal", "method": {"name": "r²SCAN+rVV10, with HSE06 for the gap that is marked so", "program": "dft", "known_error": "In our tests its exfoliation energies lay within the wide scatter of measurements for three crystals and 35% under the one measurement for a fourth, the gaps of 11 monolayers were on average a fifth narrower than tunnelling spectra give on a substrate (which itself narrows them), and the ionisation energies of three dichalcogenides were within 0.15 eV of the usual values on a substrate, so that with the narrow gaps their affinities came out 0.4 to 0.6 eV too large, while wide-gap BN's ionisation energy was 1.5 eV too small. Those tests were all without HSE06."}, "notes": ["Energies are for each Å² that the layer has in the crystal.", "The layer's other figures leave out spin–orbit coupling.", "The layer was relaxed with about 14 Å of vacuum between its images, keeping its symmetry, and wasn't tested for distortions or unstable vibrations.", "The space group and the ground state are the bulk crystal's, as are the sizes of the errors in the later notes, though their warnings about the method hold for the layer too.", "The remaining notes are on the crystal's structure and ground state.", "r²SCAN+rVV10 puts Cu's and Ag's filled d levels too high, so such a compound's gap is typically 0.6 to 1.1 eV too narrow, and can close."], "caution": "Some of these results are doubtful; see the notes after them.", "structure": {"free_layer": {"layer_group_in_its_standard_setting": "pm2_1b", "cell": {"a": 3.733, "b": 9.969, "gamma": 90.0}, "columns": ["element", "x", "y", "height_Å"], "atoms": [["Cu", 0.0, 0.1166, -2.189], ["Cu", 0.0, 0.6166, 2.189], ["Sc", 0.5, 0.9563, -3.891], ["Sc", 0.5, 0.4563, 3.891], ["Sb", 0.0, 0.6666, -5.455], ["Sb", 0.5, 0.7774, -0.433], ["Sb", 0.5, 0.2774, 0.433], ["Sb", 0.0, 0.1666, 5.455], ["S", 0.5, 0.8131, -6.3], ["S", 0.0, 0.1049, -4.457], ["S", 0.0, 0.7625, -3.282], ["S", 0.5, 0.0054, -1.38], ["S", 0.0, 0.3249, -1.21], ["S", 0.0, 0.8249, 1.21], ["S", 0.5, 0.5054, 1.38], ["S", 0.0, 0.2625, 3.282], ["S", 0.0, 0.6049, 4.457], ["S", 0.5, 0.3131, 6.3]], "relaxed_in": "r²SCAN+rVV10"}, "bulk_crystal": {"cell": {"a": 3.777, "b": 17.925, "c": 11.718}, "sites": [["Cu", "4a", 0, 0.0737, 0], ["Sc", "4a", 0, 0.2997, 0.4495], ["Sb", "4a", 0, 0.3491, 0.7845], ["Sb", "4a", 0, 0.4123, 0.1866], ["S", "4a", 0, 0.0058, 0.163], ["S", "4a", 0, 0.1524, 0.4346], ["S", "4a", 0, 0.189, 0.0922], ["S", "4a", 0, 0.2115, 0.795], ["S", "4a", 0, 0.4412, 0.395]], "relaxed_in": "r²SCAN+rVV10", "starting_structure": "a calculated one from the Alexandria database"}}, "values": {"exfoliation_energy_meV_per_Å2": null, "exfoliation_energy_without_relaxing_the_layer_meV_per_Å2": 85.6, "layer_band_gap_eV": null, "layer_spacing_in_the_crystal_Å": 8.96, "shortest_contact_between_layers_Å": 3.02}, "ground_state": {"method": "r²SCAN+rVV10", "program": "dft", "energy_above_hull_meV_per_atom": 16, "magnetic_order": "none"}, "notes_on_the_results": {"notes": ["The state of the free layer is in doubt, since its cell was still changing at our limit on its steps. So the relaxed layer's figures are unreliable, and none is given as a value. Its structure is given as its runs left it.", "The layer changes its shape when it's freed, with atoms moving by up to 1.8 Å.", "Where the edges lie is less sure than the gap, since other valleys may come close.", "In HSE06, by the DFT code, at the same positions and without spin–orbit coupling, the layer's gap is 1.36 eV, direct or nearly so. The crystal's gap in HSE06 is 1.58 eV.", "In the DFT code's r²SCAN+rVV10, the layer's gap is 0.66 eV with spin–orbit coupling and 0.67 eV without.", "The shortest contact between the crystal's layers is Sb–S, which may be partly a chemical bond, unlike those in the van der Waals crystals of our tests.", "The longer bonds between the layers would make the crystal count as three-dimensional if all were about 0.1 Å shorter, so calling it layered says little about how firmly the layers hold."]}, "run_times": {"this_property": ["r²SCAN+rVV10 single point, 6 runs (18 atoms): from 22 s to 48 s (both of those: 120 k-points) on 16 vCPUs (AMD EPYC), summing to 3.2 min.", "r²SCAN+rVV10 single point, 2 runs (18 atoms, cell with vacuum): 44 s (21 k-points) and 68 s (24 k-points) on 4 vCPUs (AMD EPYC).", "r²SCAN+rVV10 relaxation in a fixed cell, 11 runs (18 atoms, 24 k-points, cell with vacuum): from 32 s (8 steps) to 70 s (11 steps) on 16 vCPUs (AMD EPYC), summing to 8.2 min.", "r²SCAN+rVV10 single point with band energies, 4 runs (18 atoms, cell with vacuum): from 20 s (28 k-points, bands at 8 k-points) to 55 s (36 k-points, bands at 51 k-points) on 16 vCPUs (AMD EPYC), summing to 2.4 min.", "HSE06 single point with band energies, 2 runs (18 atoms): 46 s (60 k-points, bands at 2 k-points) and 47 s (10 k-points, bands at 5 k-points, cell with vacuum) on 32 vCPUs (AMD EPYC).", "r²SCAN+rVV10+SOC single point with band energies (18 atoms, 21 k-points, bands at 13 k-points, cell with vacuum): 89 s on 16 vCPUs (AMD EPYC).", "Together these used 5.0 vCPU-hours."]}}